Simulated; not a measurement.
{"formula": "La8CN3", "space_group": "C2/m", "property": "Bader charges", "method": {"name": "r²SCAN+rVV10, with Bader's analysis of an all-electron density by linearised augmented plane waves (LAPW), on the structure that was relaxed by PAW", "program": "The DFT code, after a first analysis in the DFT code", "known_error": "LAPW is used since a first analysis by PAW showed a very flat density between the atoms. There a small change of the density can create, remove or multiply the electrons outside the atoms, and the DFT code warns that even a small error or strain can change an atom's charge by over 1 e. We give no figure for LAPW's own error, and these values are for one functional, one volume and one k-mesh, and for its default basis. A larger basis can still change or remove a faint maximum."}, "notes": ["Sites are numbered by element in the order of the structure's list, and are given only where an element's atoms differ by 0.05 e or more.", "A Bader charge is not an oxidation state: in a salt it's usually smaller, and in an alloy it also counts how the atoms share the space.", "Our own script averages the atoms' charges, and gives any maximum of the density on a bond between two like atoms of a non-metal or metalloid to those atoms.", "Electrons between the atoms, as in an electride, count as an atom's unless the density has a maximum there.", "The remaining notes are on the crystal's structure and ground state.", "r²SCAN+rVV10 can give a metal moments that are too large, or that the real one lacks, and can choose the wrong order."], "structure": {"cell": {"a": 12.826, "b": 7.423, "c": 8.193, "beta": 125.87}, "sites": [["La", "4i", 0.248, 0, 0.2137], ["La", "4i", 0.2537, 0, 0.7879], ["La", "8j", 0.003, 0.2523, 0.7855], ["C", "2a", 0, 0, 0], ["N", "2b", 0, 0.5, 0], ["N", "4e", 0.25, 0.25, 0]], "relaxed_in": "r²SCAN+rVV10", "starting_structure": "a calculated one from the Alexandria database"}, "values": {"mean_charges_e": {"La": 0.96, "C": -1.99, "N": -1.82}, "charges_of_unlike_sites_e": {"La1": 0.99, "La2": 0.96, "La3": 0.93}, "mean_basin_volumes_Å3": {"La": 31.2, "C": 17.7, "N": 15.1}, "electrons_outside_the_atoms_per_formula_unit": 0.22}, "ground_state": {"method": "r²SCAN+rVV10", "program": "dft", "energy_above_hull_meV_per_atom": 17, "magnetic_order": "ferromagnetic", "kind_of_order_is_decided_in_this_method": false}, "notes_on_the_results": {"notes": ["The density has maxima away from the nuclei, whose 0.22 electrons per formula unit belong to no atom.", "Those maxima are faint: on the way to a nearby nucleus the density falls by at most 0.24%. The charges of a formula unit's atoms add up to the electrons outside the atoms, and so depend on them too.", "No other run in this record confirms LAPW's figures.", "The LAPW run was spin-polarised, and its cell of 12 atoms ended with an absolute magnetisation of 3.54 μB, for the first analysis's 3.53. Its warning lost_moment compares with the moments that it began with."]}, "run_times": {"this_property": ["r²SCAN+rVV10 single point with Bader charges (12 atoms, 294 k-points, spin-polarised): 88 s on 16 vCPUs (AMD EPYC).", "r²SCAN+rVV10 all-electron LAPW single point with Bader charges (12 atoms, 294 k-points, spin-polarised): 18 min on 16 vCPUs (Intel Xeon).", "Together these used 5.3 vCPU-hours."]}}